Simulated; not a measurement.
{"material": "amorphous Ge₄₀Te₆₀", "nominal_atomic_percent": {"Ge": 40.0, "Te": 60.0}, "how_its_cells_were_made": "A learned potential (a NEP) cooled 6 melts of about 100 atoms (starting temperature 1200 K) at 0.7 to 2.1 K/ps, under 0.3 GPa, and another, PET-MAD, annealed them. VASP, in r²SCAN+rVV10 without spin, then relaxed each glass's atoms and volume at 0 K. The melts were cooled under a load, which was chosen to bring six trial glasses near their measured densities. So fast a quench leaves more disorder than a real glass has, and the composition may really crystallise or unmix.", "cell": "Number 6 of 6. One cell's values scatter about the glass's.", "atoms_in_the_cell": {"Ge": 40, "Te": 60}, "structure": {"method": "A learned potential's quench, last relaxed in r²SCAN+rVV10 by our DFT code.", "cubic_cell_side_angstrom": 14.775, "positions_angstrom": {"Ge": [[5.6, 4.36, 12.62], [9.83, 4.46, 13.76], [2.51, 8.86, 0.26], [4.89, 2.81, 1.56], [0.3, 13.43, 11.23], [8.62, 2.73, 10.38], [12.39, 13.5, 13.18], [7.77, 1.35, 3.88], [13.36, 8.07, 5.2], [2.61, 2.95, 9.48], [6.82, 10.78, 11.23], [0.16, 6.34, 2.31], [1.24, 1.2, 8.28], [6.83, 7.61, 4.03], [10.78, 0.15, 6.53], [8.88, 6.25, 9.13], [5.34, 11.3, 14.5], [3.82, 13.75, 6.58], [4.39, 14.1, 2.27], [11.93, 11.41, 5.94], [8.58, 4.98, 1.17], [0.82, 7.15, 8.54], [13.67, 1.54, 7.65], [13.49, 8.89, 0.24], [4.74, 10.71, 3.82], [12.98, 0.47, 5.51], [11.02, 1.84, 2.26], [4.81, 9.74, 7.72], [0.56, 0.44, 14.42], [3.81, 12.93, 10.57], [0.38, 6.45, 13.27], [2.72, 4.65, 11.33], [6.62, 8.29, 0.63], [8.75, 11.73, 4.07], [10.25, 9.17, 12.76], [10.08, 5.84, 11.36], [9.23, 9.2, 7.05], [7.44, 14.52, 7.57], [2.36, 2.9, 1.65], [14.73, 4.7, 5.48]], "Te": [[1.96, 0.86, 5.79], [9.77, 13.36, 13.24], [0.13, 3.18, 0.37], [2.55, 4.53, 3.68], [11.12, 3.58, 10.29], [13.07, 4.08, 7.6], [6.75, 5.77, 5.83], [7.09, 9.9, 5.42], [9.62, 12.56, 6.69], [13.68, 0.78, 12.01], [4.53, 8.07, 2.87], [5.23, 1.18, 7.48], [2.19, 13.01, 12.88], [6.05, 0.65, 0.71], [12.74, 5.77, 3.94], [0.52, 9.11, 13.02], [13.41, 1.95, 3.43], [13.2, 11.65, 11.51], [0.06, 9.13, 2.44], [1.12, 7.19, 5.74], [7.5, 10.83, 1.1], [12.31, 7.32, 7.66], [9.73, 14.42, 2.87], [3.6, 2.51, 12.95], [3.21, 4.43, 7.35], [11.31, 10.29, 0.13], [9.55, 11.39, 11.27], [8.9, 1.9, 6.41], [8.9, 7.37, 2.29], [1.99, 0.4, 2.39], [9.46, 6.51, 6.44], [0.74, 9.91, 9.04], [5.69, 13.68, 4.53], [3.53, 6.8, 8.83], [10.92, 10.01, 4.01], [8.16, 7.68, 13.05], [1.23, 13.4, 8.82], [9.37, 3.67, 3.33], [4.65, 1.44, 10.31], [7.72, 8.61, 9.23], [2.49, 6.14, 14.73], [4.66, 9.05, 13.37], [5.91, 13.03, 12.62], [3.34, 10.03, 10.12], [7.83, 2.75, 12.97], [3.34, 11.8, 1.46], [2.94, 10.67, 5.82], [11.99, 7.71, 11.46], [11.83, 0.23, 8.94], [0.05, 4.94, 11.23], [11.39, 2.4, 14.51], [4.97, 2.98, 4.13], [6.99, 4.39, 9.17], [8.28, 0.16, 10.06], [6.3, 11.98, 8.77], [13.12, 6.26, 0.2], [5.92, 5.06, 0.59], [12.37, 10.07, 8.22], [14.03, 12.87, 5.36], [13.32, 13.74, 0.81]]}}, "density": {"method": "The volume that VASP's r²SCAN+rVV10 gave after the learned potential's quench.", "known_error": "It was about 4% under the measured density in 32 chalcogenide glasses and films.", "g_per_cm3": 5.44}, "thermal_conductivity": {"method": "Calculated by the harmonic theory of Allen and Feldman, in r²SCAN+rVV10 without spin, by our plane-wave PAW DFT code. That relaxed the cell's atoms again at its volume, to 0.003 eV/Å, and found its force constants by perturbation theory, at 300 eV and Γ. They were interpolated to 4×4×4 wavevectors. The long-ranged forces of the Born charges are left out in this cell, where the filled and empty levels at that k-point, which may be a defect's, lie within 0.5 eV, and the levels there are smeared by 0.05 eV. A mode's diffusivity sums its couplings to the others by the heat flux, and we gave that sum's delta function a Gaussian's standard deviation of 0.3 meV, which is four spacings of the lower half of the modes. The modes have Bose–Einstein statistics, and the structure is frozen at every temperature. Anharmonicity, the long free paths of sound waves, any electrons' heat and a film's interfaces are left out.", "known_error": "It usually reads low, and it failed its check on changes. For about 35 chalcogenide glasses and films at room temperature, it gave a median of about 0.75 of the measured value, and 0.6 to 1.15 for eight in ten. Most bulk selenides read about 0.7, as did Ge₂Sb₂Te₅, the best-measured film, while one laboratory's films and two Te-rich glasses mostly read high. It followed the changes among bulk Ge–Ga–Se glasses, but among like tellurides it did worse than assuming none. Other temperatures are unchecked, and many such glasses soften or crystallise below 600 K.", "at_300_k_w_per_m_k": 0.148, "along_x_y_and_z_at_300_k_w_per_m_k": [0.141, 0.147, 0.156], "by_temperature_w_per_m_k": {"100 K": 0.139, "150 K": 0.145, "200 K": 0.147, "250 K": 0.148, "300 K": 0.148, "400 K": 0.149, "500 K": 0.149, "600 K": 0.149}}, "notes_on_the_results": {"remarks": ["5 of the 6 melts showed Bragg peaks at first, and ended amorphous only when cooled again, faster."]}, "run_times": ["r²SCAN+rVV10 relaxation, perturbation theory and Allen–Feldman sums in our DFT code (100 atoms): 1,057 s on 16 vCPUs (AMD EPYC)."]}